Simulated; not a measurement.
{"formula": "V8C3N2", "space_group": "C2/m", "property": "optical response and colour of a metal", "method": {"name": "r²SCAN", "program": "dft", "known_error": "In our tests on 21 metals, its reflectance near 633 nm missed the measured one by 4 percentage points in the median, but by 19 to 28 in copper, TiN and AuAl₂, and in an earlier test by 38 in VN."}, "notes": ["The spectrum is that of independent particles, without local fields or spin–orbit coupling. The free electrons' damping isn't calculated, but taken as 0.1 eV. The transitions between bands are smeared by 0.1 eV, and their lifetimes, which would smooth peaks and dips, are left out.", "A reflectance is a flat surface's at normal incidence, and the colour is that of its mirror reflection in daylight. They and ε are means over polarisations. The film is free-standing and has that mean ε, and the sunlight is AM1.5G. The sphere is far smaller than the wavelength, and a value for a range is a mean over photon energy.", "The lowest plasmon is taken as the first energy at which ε₁ rises through zero with an ε₂ under 2, or under 5 if that zero is sharp. The strongest peak of energy loss can lie far higher. Over 8 eV ε₁ often grazes zero, so the plasmon can be many eV wide, and another zero could have counted. Its energy hasn't been tested against measurement."], "structure": {"cell": {"a": 9.946, "b": 5.733, "c": 4.96, "beta": 110.19}, "sites": [["V", "4i", 0.1244, 0, 0.751], ["V", "4i", 0.374, 0, 0.2607], ["V", "8j", 0.1246, 0.2448, 0.2582], ["C", "2a", 0, 0, 0], ["C", "4h", 0, 0.251, 0.5], ["N", "4i", 0.2509, 0, 0.5007]], "relaxed_in": "r²SCAN", "starting_structure": "a calculated one from the Alexandria database"}, "values": {"unscreened_plasma_energy_of_free_electrons_eV": 3.11, "least_unscreened_plasma_energy_over_polarisations_eV": 2.65, "polarisation_of_plasmon_and_onset": "in the direction in which the crystal conducts best", "lowest_plasmon_eV": 14.13, "interband_onset_eV": null, "reflectance_percent": {"450 nm": 54, "550 nm": 58, "633 nm": 57, "650 nm": 57}, "permittivity_at_633_nm": {"ε1": 2.7, "ε2": 27}, "interband_ε2": {"0.5 eV": 90, "0.75 eV": 44, "1 eV": 34, "1.25 eV": 32, "1.5 eV": 30, "2 eV": 27, "3 eV": 15, "5 eV": 10}, "colour_CIELAB": {"L*": 80, "a*": -2, "b*": 3, "C*": 4}, "sunlight_absorbed_by_an_opaque_piece_percent": 41, "daylight_through_a_10_nm_film_percent": 17, "width_of_hyperbolic_range_eV": 0.0, "absorption_of_a_small_sphere_in_water_um2_per_um3": {"400 to 700 nm": 13, "700 to 1350 nm": 4.4}, "mean_interband_ε2_from_800_to_2500_nm": 41}, "ground_state": {"method": "r²SCAN", "program": "dft", "energy_above_hull_meV_per_atom": 85, "magnetic_order": "none"}, "notes_on_the_results": {"notes": ["The free electrons' plasma energy is 3.11 eV (3.3 along b, 3.3 at 15° from a and 2.7 at 35° from c). The plasmon is given for light polarised in the direction in which the crystal conducts best. That polarisation's ε₁ first rises through zero at 1.23 eV, but with an ε₂ of 30 that is too damped to count as a plasmon. The lowest zero that is sharp, or has little loss, is the plasmon at 14.13 eV.", "For light polarised in the direction in which the crystal conducts best, the ε₂ of the transitions between bands is already over 1 at 0.3 eV, the lowest energy that is looked at, so no onset is given. A clear window, in which it stays under 1 just above the plasmon, is looked for only where the plasmon lies under 5 eV.", "At 633 nm, depending on the polarisation, the reflectance runs from 56 to 58%, a contrast of 2 points.", "The absorption of a small sphere of it in water has no strong, clear peak between 0.5 and 5 eV, but rises to 47 μm² per μm³ by 5 eV. The sphere's plasmon needs ε₁ near −3.5 and a small ε₂.", "From 2.97 eV to 4.62 eV, ε₁ is negative for one polarisation and positive for another, and that is the widest of several such stretches. But to count as hyperbolic it has to be larger in size than ε₂ in both, and no such range is 0.05 eV wide. Within that stretch it comes nearest at 4.16 eV, where ε is −2.2 + 12i along b and 2.3 + 10i perpendicular to the ab plane."]}, "run_times": {"this_property": ["r²SCAN single point with independent-particle optics (13 atoms, 480 k-points, 240-point k-mesh for the optics, 150 bands, k·p interpolation between the k-points): 37 s on 16 vCPUs (AMD EPYC)."]}}